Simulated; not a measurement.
{"formula": "Hf2Pd3Pt", "space_group": "P4mm", "property": "orbital make-up of the electronic states", "method": {"name": "r²SCAN, with Löwdin's projections of the states", "program": "our DFT code", "known_error": "In our tests on 61 crystals, our DFT code and VASP agreed within 0.05 eV on a centre and 1 point on a share nine times in ten, but another choice of orbitals often changes a share by 10 to 60% of itself, and typically moves a centre by 0.1 eV, or by 0.3 for an early metal's d and 0.7 for a metal's p."}, "notes": ["Our DFT code projects the states on free atoms' orbitals, made orthogonal by Löwdin's method, and our own script averages over energy, so counts and shares are approximate.", "A shell's centre is the mean energy of the middle 80% of its filled states, over all its element's atoms, and its marks are the means around their 10% and 90% points. Its count includes its share of the bonds, so a formally empty shell has one too.", "Energies are from the Fermi level, and states are counted down to −12 eV, or −17 for Hf 5d. A shell may have gaps between its marks, so its centre is a mean and needn't be a level. Weight in a distant band can pull a mark far out, and the centre too.", "Densities of states are of both spins, and are converged to about 5%, except beside narrow peaks and in dips. Those at the Fermi level are averaged over about 0.1 eV, so beside a steep edge they take in its tail.", "The rest of the states lies in shells that aren't named, such as most elements' outer s, or in no orbital, as between the atoms. Most metals' empty p shells aren't projected on, so their neighbours' counts and shares take in part of that weight.", "These states are calculated without spin–orbit coupling, which would split Hf 5d and Pt 5d."], "structure": {"cell": {"a": 3.415, "c": 8.707}, "sites": [["Hf", "1a", 0, 0, 0], ["Hf", "1b", 0.5, 0.5, 0.4964], ["Pd", "1a", 0, 0, 0.3382], ["Pd", "1a", 0, 0, 0.6582], ["Pd", "1b", 0.5, 0.5, 0.8312], ["Pt", "1b", 0.5, 0.5, 0.1551]], "relaxed_in": "r²SCAN", "starting_structure": "a calculated one from the Open Quantum Materials Database"}, "values": {"filled_shells": {"Hf 5d": {"electrons_per_atom": 2.8, "centre_eV": -2.75, "lower_mark_eV": -5.0, "upper_mark_eV": -0.3}, "Pd 4d": {"electrons_per_atom": 9.3, "centre_eV": -3.08, "lower_mark_eV": -4.7, "upper_mark_eV": -1.4}, "Pt 5d": {"electrons_per_atom": 9.0, "centre_eV": -3.28, "lower_mark_eV": -5.0, "upper_mark_eV": -1.4}}, "states_at_the_fermi_level_per_eV_per_atom": 0.57, "mean_states_per_eV_per_atom_in_ranges_from_the_fermi_level": {"−1.5 to 0 eV": 0.8, "−0.3 to 0 eV": 0.58, "0 to 0.3 eV": 0.44, "0 to 1.5 eV": 0.33}, "shares_at_the_fermi_level_percent": {"Hf 5d": 53, "Pd 4d": 13, "Pt 5d": 5, "the rest": 29}, "states_at_the_fermi_level_per_eV_per_atom_of_its_element": {"Hf 5d": 0.9, "Pd 4d": 0.15, "Pt 5d": 0.18}}, "ground_state": {"method": "r²SCAN", "program": "our DFT code", "energy_above_hull_meV_per_atom": 86, "magnetic_order": "none"}, "notes_on_the_results": {"notes": ["Within 1.5 eV of the Fermi level the density of states, per eV and atom and averaged over about 0.1 eV, is highest (1.67) at the lower end of that range. Within 1.5 eV of the Fermi level it is lowest (0.28) at +0.50 eV."]}, "run_times": {"this_property": ["Our DFT code, r²SCAN single point with density of states (6 atoms, 400 k-points, 2,888-point k-mesh for the density of states): 2.6 min on 4 vCPUs (Intel Xeon)."]}}